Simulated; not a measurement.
{"formula": "Sr2Ca5Sn3N2", "space_group": "Cmmm", "property": "plasma frequency and Fermi velocity", "method": {"name": "r²SCAN", "program": "The DFT code and BoltzTraP2 26.3.1", "known_error": "In our tests on 28 metals, its plasma frequencies missed the measured ones by 13% in the median and were mostly too high, most of all in the magnets Fe and FeSn, at 1.7 and 2.6 times the measured."}, "notes": ["BoltzTraP2 interpolated the bands from 330 irreducible k-points. The sums over the Fermi surface are at 300 K, without spin–orbit coupling. The plasma frequency is Drude's, unscreened. All electrons are taken to have one mean free path λ, which isn't calculated. Correlations that make electrons heavier are left out."], "values": {"plasma_frequency_eV": 1.77, "rms_fermi_velocity_1e5_m_per_s": 4.57, "resistivity_times_mean_free_path_1e-16_ohm_m2": 76.2, "lowest_plasma_frequency_eV": 0.55, "highest_plasma_frequency_eV": 2.42, "resistivity_times_mean_free_path_along_best_axis_1e-16_ohm_m2": 40.4, "resistivity_times_mean_free_path_along_worst_axis_1e-16_ohm_m2": 551}, "structure": {"cell": {"a": 5.13, "b": 24.237, "c": 4.954}, "sites": [["Sr", "4i", 0, 0.401, 0], ["Ca", "2a", 0, 0, 0], ["Ca", "4i", 0, 0.1981, 0], ["Ca", "4j", 0, 0.0947, 0.5], ["Sn", "2c", 0.5, 0, 0.5], ["Sn", "4j", 0, 0.2891, 0.5], ["N", "4i", 0, 0.1041, 0]], "relaxed_in": "r²SCAN", "starting_structure": "a calculated one from the Open Quantum Materials Database"}, "ground_state": {"method": "r²SCAN", "program": "dft", "energy_above_hull_meV_per_atom": 26, "magnetic_order": "none"}, "notes_on_the_results": {"notes": ["The plasma frequency is 2.42 eV along a, 1.81 along c and 0.55 along b, with a root mean square of 1.77. On their own k-mesh, these sums have 0.15 states per eV and atom at the Fermi level.", "The resistivity times λ is 40.4 × 10⁻¹⁶ Ω m² along a, 77.9 along c and 551 along b, with a harmonic mean of 76.2."]}, "run_times": {"this_property": ["r²SCAN single point with band energies, 5 runs (12 atoms, 144 k-points): from 9 s (bands at 60 k-points) to 45 s (bands at 330 k-points) on 16 vCPUs, summing to 2.0 min.", "BoltzTraP2, band interpolation and Boltzmann transport, 3 runs (12 atoms, 4 bands): from 7 s (60 irreducible k-points) to 9 s (330 irreducible k-points) on 4 vCPUs (AMD EPYC), summing to 24 s.", "Together these used 33 vCPU-minutes."]}}